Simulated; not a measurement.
{"formula": "Ba3BPS7", "space_group": "Pnma", "property": "surface energy and band edges", "of": {"face": "(1 0 2)", "termination": "2 S, with Ba2S2 at 0.38 Å beneath it as cut"}, "method": {"name": "r²SCAN+rVV10 on a slab, with HSE06 for the band edges that are marked so", "program": "dft", "known_error": "In our tests on ten faces, ionisation energies were on average 0.4 eV off in HSE06 and 0.8 in r²SCAN, and up to 1.1 and 1.7 too low (MgO), and seven faces' affinities 0.3 and 0.4 eV off on average, and up to 0.9 and 1.2; the surface energy is untested."}, "notes": ["The band edges are the crystal's own, and leave out the face's states in the gap.", "The cut breaks 13.2 Ba–S (3.29 to 3.44 Å) bonds per nm², for the two new faces together.", "The slab is bare and stoichiometric. A learned potential (PET-OMat) chose its cut and starting positions, from which r²SCAN+rVV10 relaxed it, with its middle held. A reconstruction may have been missed.", "The remaining notes are on the crystal's structure and ground state.", "The gap in r²SCAN+rVV10 is typically 20 to 30% too narrow, by our tests."], "structure": {"cell": {"a": 8.809, "b": 6.583, "c": 21.145}, "sites": [["Ba", "4c", 0.0054, 0.25, 0.1016], ["Ba", "4c", 0.4125, 0.25, 0.7753], ["Ba", "4c", 0.4891, 0.25, 0.076], ["B", "4c", 0.2599, 0.25, 0.2259], ["P", "4c", 0.2401, 0.25, 0.9433], ["S", "4c", 0.0939, 0.25, 0.8685], ["S", "4c", 0.2067, 0.25, 0.3094], ["S", "4c", 0.4655, 0.25, 0.9189], ["S", "8d", 0.213, 0.5023, 0.998], ["S", "8d", 0.2215, 0.5152, 0.6814]], "relaxed_in": "r²SCAN+rVV10", "starting_structure": "a measured one from the Crystallography Open Database", "slab": {"atoms": 144, "thickness_A": 20.3, "surface_cell": {"a": 6.58, "b": 27.52, "gamma": 90.0}}}, "values": {"surface_energy_J_per_m2": 0.44, "ionisation_energy_eV": 5.02, "electron_affinity_eV": 2.48, "ionisation_energy_hse06_eV": 5.42, "electron_affinity_hse06_eV": 2.17, "gap_at_face_eV": 1.16, "filled_surface_states_above_valence_top_eV": 1.08, "empty_surface_states_below_conduction_bottom_eV": 0.3, "tensile_surface_stress_averaged_over_directions_N_per_m": -0.2, "outer_atoms_move_out_from_slab_middle_A": {"S": -0.21}}, "ground_state": {"method": "r²SCAN+rVV10", "program": "dft", "energy_above_hull_meV_per_atom": 0, "magnetic_order": "none"}, "run_times": {"this_property": ["The learned potential PET-OMat, first guess at the structure, which DFT may not use (48 atoms): 9 s on 4 vCPUs (AMD EPYC).", "The learned potential PET-OMat, screening and relaxations of candidate slabs, 4 runs: from 2.2 min (at most 128 atoms, 1 face) to 13 min (at most 200 atoms, 4 faces) on 16 vCPUs (AMD EPYC), summing to 29 min.", "r²SCAN+rVV10 relaxation in a fixed cell, 5 runs (cell with vacuum): from 29 s (48 atoms, 6 k-points, 8 steps) to 97 s (144 atoms, 3 k-points, 7 steps) on 16 vCPUs (AMD EPYC), summing to 4.9 min.", "r²SCAN+rVV10 single point, 10 runs: from 12 s (48 atoms, 12 k-points) to 72 s (144 atoms, 4 k-points, cell with vacuum) on 16 vCPUs (AMD EPYC), summing to 5.5 min.", "r²SCAN+rVV10 single point with band energies, 4 runs: from 12 s (48 atoms, 8 k-points, bands at 1 k-point) to 3.0 min (144 atoms, 4 k-points, bands at 10 k-points, cell with vacuum) on 16 vCPUs (AMD EPYC), summing to 4.9 min.", "HSE06 single point with band energies (48 atoms, 6 k-points, bands at 2 k-points): 42 s on 32 vCPUs (AMD EPYC).", "HSE06 single point, 2 runs (cell with vacuum): 51 s (48 atoms, 4 k-points) and 3.1 min (96 atoms, 2 k-points) on 16 vCPUs (AMD EPYC).", "Together these used 13 vCPU-hours.", "These runs were for 3 cuts of its faces together."]}}